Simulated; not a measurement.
{"formula": "C13H14N2O4S2", "space_group": "P2_1", "property": "band gap", "method": {"name": "HSE06, without phonons or spin–orbit coupling, but for the values that name the coupling", "program": "dft", "known_error": "In our tests on crystals of molecules or rare-gas atoms, HSE06's gap was 2 to 4.6 eV narrower than our G₀W₀'s and 3.8 narrower than one measured band gap, though 0.3 above one edge of absorption."}, "notes": ["Coordinates of k are in the reciprocal axes of the conventional cell."], "values": {"band_gap_eV": 4.91, "gap_type": "indirect", "valence_top_at": "zone-boundary point k = (0.5, 0.5, 0)", "conduction_bottom_at": "zone-boundary point k = (0, 0, 0.5)", "least_direct_gap_eV": 5.1, "least_direct_gap_at": "zone-boundary point k = (0, 0.5, 0)", "band_gap_with_spin_orbit_eV": 4.91}, "structure": {"cell": {"a": 10.647, "b": 5, "c": 12.613, "beta": 91.15}, "sites": [["C", "2a", 0.0144, 0, 0.3488], ["C", "2a", 0.0262, 0.7213, 0.7096], ["C", "2a", 0.0729, 0.3589, 0.5917], ["C", "2a", 0.1145, 0.783, 0.1519], ["C", "2a", 0.1474, 0.6388, 0.0627], ["C", "2a", 0.1493, 0.9131, 0.3455], ["C", "2a", 0.1509, 0.8014, 0.7097], ["C", "2a", 0.1826, 0.757, 0.2471], ["C", "2a", 0.1979, 0.4376, 0.5897], ["C", "2a", 0.2356, 0.6595, 0.649], ["C", "2a", 0.2493, 0.465, 0.0689], ["C", "2a", 0.2843, 0.5806, 0.2514], ["C", "2a", 0.3181, 0.4342, 0.163], ["H", "2a", 0.0404, 0.3327, 0.2439], ["H", "2a", 0.0327, 0.9107, 0.1473], ["H", "2a", 0.0424, 0.1854, 0.5467], ["H", "2a", 0.0942, 0.6612, -0.011], ["H", "2a", 0.1735, 0.7929, 0.4154], ["H", "2a", 0.1816, 0.9727, 0.7559], ["H", "2a", 0.2105, 0.0899, 0.3491], ["H", "2a", 0.2652, 0.3251, 0.544], ["H", "2a", 0.3374, 0.5553, 0.3252], ["H", "2a", 0.3661, 0.6814, 0.8833], ["H", "2a", 0.3965, 0.2972, 0.1683], ["H", "2a", 0.4641, 0.4026, 0.7239], ["H", "2a", 0.4819, 0.5025, 0.94], ["H", "2a", 0.5023, 0.4219, 0.5923], ["O", "2a", 0.1894, 0.2813, 0.8828], ["O", "2a", 0.3644, 0.0597, 0.9832], ["O", "2a", 0.409, 0.9517, 0.7349], ["O", "2a", 0.415, 0.8804, 0.5409], ["N", "2a", 0.3998, 0.4929, 0.8963], ["N", "2a", 0.4854, 0.5216, 0.6611], ["S", "2a", 0.297, 0.3003, 0.953], ["S", "2a", 0.3922, 0.7744, 0.6455]], "relaxed_in": "r²SCAN+rVV10", "starting_structure": "a measured one from the Crystallography Open Database"}, "ground_state": {"method": "r²SCAN+rVV10", "program": "dft", "energy_above_hull_meV_per_atom": 219, "band_gap_eV": 4.13, "magnetic_order": "none"}, "notes_on_the_results": {"notes": ["Spin–orbit coupling doesn't change the gap in r²SCAN on this structure, and so is taken not to change HSE06's."]}, "run_times": {"this_property": ["HSE06 single point with band energies (70 atoms, 8 k-points, bands at 5 k-points): 53 s on 32 vCPUs (Intel Xeon).", "r²SCAN single point, 2 runs (70 atoms): 15 s (16 k-points) and 19 s (72 k-points) on 16 vCPUs.", "r²SCAN single point with band energies, 4 runs (70 atoms, 16 k-points): from 26 s (bands at 30 k-points) to 78 s (bands at 64 k-points) on 16 vCPUs, summing to 3.5 min.", "r²SCAN+SOC single point with band energies (70 atoms, 16 k-points, with a search for the band edges over many further k-points): 2.4 min on 16 vCPUs (AMD EPYC).", "Together these used 2.2 vCPU-hours.", "Of these, the runs added for a study of the band edges with spin–orbit coupling (methods run: r²SCAN, r²SCAN+SOC) used 1.7 vCPU-hours.", "A calculation may also rest on runs that weren't added for it."]}}